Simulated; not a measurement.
{"formula": "SrNpTiO6", "space_group": "P-31c", "property": "relaxed structure and formation energy", "method": {"name": "r²SCAN+U (U = 1 eV on Np and 1.4 eV on Ti)", "program": "dft", "known_error": "On 18 oxides and halides of Np and Pu in our tests, each left out of the fit of its elements' energies, it missed measured formation enthalpies by 0.04 eV per atom on average, but, partly against estimated enthalpies, it put some halides 0.05 to 0.27 too low."}, "notes": ["A learned potential took the relaxation's first steps, and DFT finished it. No distortion of lower symmetry was looked for, except any that an order of spins or orbitals brings, so the crystal may be unstable against one.", "The values with spin–orbit coupling rest on a further run, with no atom moved and the spins started along c. All the others leave it out.", "The hull is built from a list of measured and predicted phases of these elements, in the same method. Most of those were relaxed by a learned potential and then loosely by DFT, which in a few left the potential's cell as it was.", "The energies of the metals with a U, and of O₂, F₂ and Cl₂, each have a shift that is fitted to measured formation enthalpies.", "The formation energy is relative to fcc Sr (ferromagnetic in r²SCAN, unlike the real metal; the moments lower that metal by about 8 meV per Sr atom), Np's fitted energy, Ti's fitted energy and O₂'s fitted energy.", "Our list of phases has no other structure of this formula, so none was compared.", "The moments on neptunium are the spins alone, without the orbital moment, which opposes the spin and is usually as large or larger. The real moments on neptunium, and their order, may be quite different, or they may vanish.", "Neptunium has no stable isotope, so this crystal is radioactive.", "The formation energy isn't corrected for spin–orbit coupling.", "In our tests on NpO₂ and PuO₂, the gap in r²SCAN+U was 0.9 to 1.4 eV too narrow (against the measured gaps in McCleskey et al., J. Appl. Phys. 113, 013515, 2013).", "With spin–orbit coupling a gap in r²SCAN+U is usually too narrow, so it needn't be nearer the real one than the gap without.", "r²SCAN+U can choose the wrong magnetic order, or give one to a crystal that really has none."], "caution": "Some of these results are doubtful; see the notes after them.", "structure": {"cell": {"a": 5.414, "c": 10.494}, "sites": [["Sr", "2b", 0, 0, 0], ["Np", "2c", "1/3", "2/3", 0.25], ["Ti", "2d", "2/3", "1/3", 0.25], ["O", "12i", 0.0121, 0.3796, 0.6476]], "relaxed_in": "r²SCAN+U (U = 1 eV on Np and 1.4 eV on Ti)", "before_relaxation": {"source": "a calculated one from the Alexandria database", "space_group": "P-31c", "cell": {"a": 5.443, "c": 10.647}, "sites": [["Sr", "2b", 0, 0, 0], ["Np", "2c", "1/3", "2/3", 0.25], ["Ti", "2d", "2/3", "1/3", 0.25], ["O", "12i", 0.0114, 0.3792, 0.6482]]}}, "values": {"formation_energy_eV_per_atom": -3.203, "energy_above_hull_meV_per_atom": 42, "band_gap_eV": 2.5, "gap_is_direct": false, "least_direct_gap_eV": 2.62, "density_g_per_cm3": 5.84, "volume_Å3_per_atom": 14.8, "magnetic_order": "ferromagnetic", "kind_of_order_is_decided_in_this_method": false, "net_moment_μB_per_formula_unit": 1.0, "band_gap_with_spin_orbit_eV": 2.3, "dimensions_of_bonding": 3, "is_polar": false, "nearest_neighbours_Å": {"Ti–O": 1.97, "Np–O": 2.06, "Sr–O": 2.55}, "neighbours": {"Sr": "6 O at 2.55 Å [SrO₆ octahedron, angles 87 to 93°]", "Np": "6 O at 2.06 Å [NpO₆ octahedron, angles 76 to 95°]", "Ti": "6 O at 1.97 Å [TiO₆ octahedron, angles 80 to 94°]", "O": "1 Ti at 1.97 Å, 1 Np at 2.06 Å and 1 Sr at 2.55 Å"}, "shortest_distances_of_other_pairs_Å": {"Np–Ti": 3.13}, "lowest_mixture_of_other_formulas": [{"formula": "SrNpO4", "space_group": "Pbcm", "share_of_atoms": 0.667, "formation_energy_eV_per_atom": -3.217, "structure_is_by_analogy": true}, {"formula": "TiO2", "space_group": "I4_1/amd", "share_of_atoms": 0.333, "formation_energy_eV_per_atom": -3.301, "structure_is_from": "the Materials Project"}], "energy_above_that_mixture_meV_per_atom": 42}, "notes_on_the_results": {"notes": ["The lowest orders that were compared lie within 1 meV per magnetic atom of each other, so in this method the crystal would order only below about 10 K, if at all, unless other pairs of spins couple more strongly.", "Through its 6 O, Sr shares corners with 6 Np and 6 Ti. Through its 6 O, Np shares edges with 3 Ti, and corners with 6 Sr. Through its 6 O, Ti shares edges with 3 Np, and corners with 6 Sr.", "The TiO₂ in the mixture lies 8 meV per atom below its usual form, which is in space group P4_2/mnm (COD 9001681).", "The magnetic order is undecided, since the lowest states are too close to rank with confidence.", "The gap depends on the order: in r²SCAN+U and on the same k-points, another state, with opposed spins and no net moment, has a gap that is 0.09 eV wider.", "Occupations of the f and d shells' natural orbitals, out of 1 for each spin, with U = 1 eV on Np and 1.4 eV on Ti: Np, majority 1.00, 0.39, 0.35 × 2, 0.13 × 3 and minority 0.29, 0.25 × 2, 0.12 × 3, 0.02; Ti, 0.30 × 2, 0.17 × 2, 0.15 in both spins. These 5f orbitals are found without spin–orbit coupling, which would mix them, so the real states are combinations of them.", "The electrons with a U may settle in several states, and this is the lowest that a search found in this cell.", "The band gap is indirect, from Γ to M. Both edges of the gap belong to the majority spin. The least direct gap within one spin lies at a point near k = (0.34, −0.03, 0.03). Here k is in the reciprocal axes of the conventional cell."]}, "run_times": {"relaxation_and_ground_state": ["The learned potential PET-OMat, first guess at the structure, which DFT may not use (18 atoms): 15 s on 4 vCPUs (Intel Xeon).", "r²SCAN+U single point, 9 runs (18 atoms): from 11 s (48 k-points, light settings) to 60 s (48 k-points, spin-polarised) on 4 vCPUs (Intel Xeon), summing to 5.5 min.", "r²SCAN+U single point, 7 runs (spin-polarised): from 24 s (18 atoms, 196 k-points) to 91 s (36 atoms, 48 k-points, light settings) on 16 vCPUs (Intel Xeon), summing to 4.8 min.", "r²SCAN+U search for the lowest filling of the orbitals, 2 runs (18 atoms, 12 k-points, spin-polarised, light settings): 14 s to 3.0 min each on 4 vCPUs (Intel Xeon).", "r²SCAN+U relaxation (18 atoms, 48 k-points, spin-polarised, 5 steps): 47 s on 16 vCPUs (Intel Xeon).", "r²SCAN+U single point with band energies, 3 runs (18 atoms, 196 k-points, spin-polarised): from 25 s (bands at 30 k-points) to 46 s (bands at 21 k-points) on 16 vCPUs (Intel Xeon), summing to 1.7 min.", "r²SCAN+U single point with band energies (18 atoms, 32 k-points, bands at 14 k-points, spin-polarised): 52 s on 4 vCPUs (Intel Xeon).", "r²SCAN+U+SOC single point with band energies, 2 runs (18 atoms, 32 k-points): 78 s (bands at 14 k-points) and 6.7 min (with a search for the band edges over many further k-points) on 16 vCPUs (Intel Xeon).", "Together these used 4.7 vCPU-hours."]}}